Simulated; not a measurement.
{"formula": "AgTa3O8", "space_group": "Ibam", "property": "relaxed structure and formation energy", "method": {"name": "r²SCAN", "program": "dft", "known_error": "On oxides and halides in our tests, it missed measured formation enthalpies by 0.07 eV per atom and volumes by 1% on average. Its competing phases and elements may have used any of our builds. Put on one zero, their energies agreed within 0.13 meV per atom in nine of ten, but about one magnetic run in fifty ended in another state."}, "notes": ["A learned potential took the relaxation's first steps, and DFT finished it. No distortion of lower symmetry was looked for, except any that an order of spins or orbitals brings, so the crystal may be unstable against one.", "The values with spin–orbit coupling rest on a further run, with no atom moved. All the others leave it out.", "The hull is built from a list of measured and predicted phases of these elements, in the same method. Most of those were relaxed by a learned potential and then loosely by DFT, which in a few left the potential's cell as it was.", "In our tests the cohesive energies of 22 transition metals missed by 0.4 eV per atom on average, and a compound carries its elements' errors in proportion.", "A label such as Ta1 counts that element's sites, in the structure's order.", "The formation energy is relative to fcc Ag, bcc Ta and O₂ molecules.", "The relaxed crystal is itself among the listed phases, one from the Materials Project.", "r²SCAN puts Cu's and Ag's filled d levels too high, so such a compound's gap is typically 0.8 to 1.5 eV too narrow, and can close."], "values": {"formation_energy_eV_per_atom": -2.732, "energy_above_hull_meV_per_atom": 10, "cohesive_energy_eV_per_atom": 6.85, "band_gap_eV": 2.5, "gap_is_direct": true, "least_direct_gap_eV": 2.5, "density_g_per_cm3": 9.7, "volume_Å3_per_atom": 11.11, "magnetic_order": "none", "formation_energy_with_spin_orbit_eV_per_atom": -2.726, "band_gap_with_spin_orbit_eV": 2.44, "least_direct_gap_with_spin_orbit_eV": 2.44, "dimensions_of_bonding": 3, "is_polar": false, "nearest_neighbours_Å": {"Ta–O": 1.93, "Ag–O": 2.54}, "neighbours": {"Ag": "8 O (4 at 2.54 and 4 at 2.75 Å)", "Ta1": "8 O (4 at 2.07 and 4 at 2.08 Å)", "Ta2": "7 O at 1.93 to 2.29 Å [distorted TaO₇ pentagonal bipyramid]", "O1": "2 Ta at 1.93 and 2.05 Å (134° apart) and 2 Ag at 2.54 Å", "O2": "3 Ta (1 at 1.97 and 2 at 2.07 Å)", "O3": "3 Ta (1 at 1.98, 1 at 2.08 and 1 at 2.29 Å) and 1 Ag at 2.75 Å"}, "shortest_distances_of_other_pairs_Å": {"Ag–Ag": 3.48, "Ta–Ta": 3.48, "Ag–Ta": 3.55}, "lowest_mixture_of_other_formulas": [{"formula": "Ag2Ta4O11", "space_group": "R-3c", "share_of_atoms": 0.708, "formation_energy_eV_per_atom": -2.598, "structure_is_from": "the Materials Project"}, {"formula": "Ta2O5", "space_group": "C2/c", "share_of_atoms": 0.292, "formation_energy_eV_per_atom": -3.09, "structure_is_by_analogy": true}], "energy_above_that_mixture_meV_per_atom": 10}, "structure": {"cell": {"a": 7.283, "b": 10.523, "c": 6.956}, "sites": [["Ag", "4a", 0, 0, 0.25], ["Ta", "4b", 0.5, 0, 0.25], ["Ta", "8j", 0.2412, 0.2672, 0], ["O", "8j", 0.0066, 0.8242, 0], ["O", "8j", 0.1199, 0.4342, 0], ["O", "16k", 0.1891, 0.3545, 0.2961]], "relaxed_in": "r²SCAN", "before_relaxation": {"source": "a calculated one from the Materials Project", "space_group": "Ibam", "cell": {"a": 7.362, "b": 10.617, "c": 7.022}, "sites": [["Ag", "4a", 0, 0, 0.25], ["Ta", "4b", 0.5, 0, 0.25], ["Ta", "8j", 0.2394, 0.2666, 0], ["O", "8j", 0.0077, 0.8232, 0], ["O", "8j", 0.1186, 0.4335, 0], ["O", "16k", 0.1899, 0.3546, 0.2954]]}}, "notes_on_the_results": {"notes": ["Through its 8 O, Ag shares edges with 2 Ag and 10 Ta. Through its 8 O, Ta1 shares edges with 2 Ag and 6 Ta, and corners with 4 Ta. Through its 7 O, Ta2 shares edges with 4 Ag and 4 Ta, and corners with 4 Ta.", "Another structure of this formula, one from the Materials Project in space group Pmmn, lies 4 meV per atom above the crystal, which counts as a tie, and its volume is about 13% larger.", "No moments survive from a start with parallel spins.", "The band gap is direct, at the zone-boundary point k = (0, 1, 0). Here k is in the reciprocal axes of the conventional cell."]}, "run_times": {"relaxation_and_ground_state": ["The learned potential PET-MAD, first guess at the structure, which DFT may not use (24 atoms): 14 s on 4 vCPUs (AMD EPYC).", "r²SCAN single point (24 atoms, 48 k-points, spin-polarised): 9 s on 16 vCPUs (AMD EPYC).", "r²SCAN single point, 2 runs (24 atoms): 8 s (3×3×3 k-mesh) and 20 s (144 k-points) on 4 vCPUs (AMD EPYC).", "r²SCAN relaxation (24 atoms, 48 k-points, 7 steps): 11 s on 16 vCPUs (Intel Xeon).", "r²SCAN single point with band energies (24 atoms, 48 k-points, bands at 54 k-points): 15 s on 16 vCPUs (AMD EPYC).", "r²SCAN single point with band energies (24 atoms, 48 k-points, bands at 4 k-points): 12 s on 4 vCPUs (AMD EPYC).", "r²SCAN+SOC single point with band energies (24 atoms, 3×3×3 k-mesh, bands at 10 k-points): 27 s on 4 vCPUs (AMD EPYC).", "Together these used 15 vCPU-minutes."]}}